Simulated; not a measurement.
{"formula": "C10H6Br2", "space_group": "Pnma", "property": "spin–orbit splittings at the band edges", "method": {"name": "r²SCAN with spin–orbit coupling", "program": "dft", "known_error": "In our tests on 11 semiconductors with no atom heavier than tellurium, r²SCAN's split-off energies were typically 5% under the measured ones (in Carrier and Wei, arXiv:cond-mat/0403409), while its gaps are usually too narrow, and its spin splittings have had only one test against measurement (Sakano et al., arXiv:1205.3005)."}, "notes": ["The bands, and so the gap, were made self-consistent with spin–orbit coupling, with no atom moved.", "The crystal has an inversion, which with time reversal keeps every level twofold, so no band's spins are split."], "caution": "The crystal's structure or ground state is in some doubt; see the notes after the results.", "values": {"r²SCAN_gap_without_the_coupling_eV": 1.48, "r²SCAN_gap_with_the_coupling_eV": 1.48, "valence_top_at": "Γ", "conduction_bottom_at": "Γ", "valence_spin_splitting_meV": 0, "valence_spin_splitting_coefficient_α_eV_Å": 0, "conduction_spin_splitting_meV": 0, "conduction_spin_splitting_coefficient_α_eV_Å": 0}, "structure": {"cell": {"a": 8.208, "b": 15.071, "c": 7.132}, "sites": [["C", "4c", 0.0297, 0.25, 0.183], ["C", "4c", 0.2857, 0.25, 0.8513], ["C", "8d", 0.0722, 0.1753, 0.2882], ["C", "8d", 0.1411, 0.2005, 0.4603], ["C", "8d", 0.1947, 0.1443, 0.6008], ["C", "8d", 0.2411, 0.6661, 0.2752], ["H", "4c", 0.3344, 0.25, 0.9927], ["H", "4c", 0.475, 0.25, 0.4546], ["H", "8d", 0.1838, 0.0738, 0.5702], ["H", "8d", 0.2085, 0.6105, 0.3645], ["Br", "8d", 0.037, 0.0582, 0.2081]], "relaxed_in": "r²SCAN+rVV10", "starting_structure": "a measured one from the Crystallography Open Database"}, "ground_state": {"method": "r²SCAN+rVV10", "program": "dft", "energy_above_hull_meV_per_atom": 245, "magnetic_order": "none"}, "notes_on_the_results": {"notes": ["Without the coupling, neither edge is a threefold level that lies clear of the other bands, so no split-off energy is given.", "The remaining notes are on the crystal's structure and ground state.", "In our tests on crystals of molecules, so narrow a gap in r²SCAN+rVV10 was typically 25 to 40% narrower than HSE06's, which may itself be too narrow."]}, "run_times": {"this_property": ["r²SCAN single point, 2 runs (72 atoms): 11 s (12 k-points) and 31 s (48 k-points) on 16 vCPUs (Intel Xeon).", "r²SCAN single point with band energies, 2 runs (72 atoms, 12 k-points): 7 s (bands at 4 k-points) and 11 s (bands at 22 k-points) on 16 vCPUs (AMD EPYC).", "r²SCAN+SOC single point with band energies (72 atoms, 12 k-points, with a search for the band edges over many further k-points): 23 s on 16 vCPUs (AMD EPYC).", "Together these used 22 vCPU-minutes."]}}